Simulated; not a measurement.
{"property": "adsorption energy", "adsorbate": "H", "adsorbate_name": "hydrogen atom", "adsorbate_formula": "H", "surface": "a free monolayer of WSe₂", "series": ["Adsorption of single atoms on a free monolayer of WSe₂, changing the element", "Adsorption of H on layered materials, changing the material"], "definition": "The energy of the slab with one adsorbate, less those of the relaxed clean slab and the free adsorbate, so that a negative one means binding. It has no zero-point, thermal or spin–orbit term.", "method": "Plane-wave PAW DFT, with a dipole correction and Gaussian smearing of 0.01 eV, extrapolated to none. r²SCAN+rVV10 relaxed the slabs at a cutoff of 570 eV with a shifted 2×2 mesh. rev-vdW-DF2, RPBE-D3, HSE06-D3 and ωB97M-V are self-consistent single points on those structures, at 510 eV (570 for ωB97M-V). D3 is the dftd3 library's, with zero damping for RPBE and Becke–Johnson damping for HSE06. The free adsorbate is in a box, at Γ. The DFT code's cutoffs are the middle of a smooth edge, and its single points have its search for lower electronic states. Its runs with the adsorbate are spin-polarised, with the total moment held.", "slab": "The sheet has the bulk crystal's lattice, and one atom is held so that it can't drift. Its cell has 32 Se and 16 W, and one adsorbate on one side, which is 0.66 per nm².", "search": "The learned potential PET-MAD with D3 proposed poses from 64 starts and 8 further moves. DFT took a few steps in 4 trials, and went on to relax 2. The search didn't look for reactions with the surface or for sites beneath it, which may lie lower. Starts were put in contact, so a barrier may lie between the gas and a structure here.", "known_errors": "Against 9 measured energies of hydrocarbons, N₂ and CO on graphite or graphene, r²SCAN+rVV10 passed our check. It missed them by 0.01 eV on average (3% of their mean), and changes between like cases by 0.02 eV (7%). The other methods' errors in the energies were 6% in rev-vdW-DF2 and 6% in RPBE-D3. None of those adsorbates was a radical or a reactive fragment, so this case counts as unchecked. In 76 adsorptions of molecules on silicon and, less often, its oxide and nitride, mostly weak ones, the mean differences from our values corrected to CCSD(T) were 8% (0.05 eV) for r²SCAN+rVV10, 10% for rev-vdW-DF2, 12% for ωB97M-V, 15% for RPBE-D3 and 17% for HSE06-D3. In 70 random cases, two searches that were at least as thorough as this one differed by over 0.05 eV in five (by up to 1.2 eV, or about 50%), and in a sixth only one of them found a minimum with the molecule whole. So a lower structure is missed in a few per cent or more. In 25 cases, 1.3 to 2 times the area moved the energy by 0.02 eV on average (1%), and 0.19 at most. In 27 cases on nine crystalline faces, a slab half as thick again moved it by 0.01 eV on average (1%) and 0.08 at most, but on rutile TiO₂(110) the thickness moved it by up to 0.3 eV (12%).", "adsorption_energy_eV": {"r²SCAN+rVV10": -0.93, "rev-vdW-DF2": -1.02, "RPBE-D3": -0.88, "HSE06-D3": -0.92, "ωB97M-V": -1.01}, "agreement": "The 5 functionals agree on the sign. They span 0.14 eV, or 15% of r²SCAN+rVV10's value.", "the_same_from_half_of_H2_eV": {"r²SCAN+rVV10": 1.4, "rev-vdW-DF2": 1.41, "RPBE-D3": 1.41, "HSE06-D3": 1.34, "ωB97M-V": 1.35}, "in_r²SCAN+rVV10": {"geometry": {"about": "A bond here is a distance within 0.4 Å of the sum of two covalent radii, or 0.3 Å with H.", "binding": "It is bonded to 2 W of the surface.", "bonds_to_the_surface": {"adsorbate H to surface W (which had bonds to 6 Se)": {"ang": [1.85, 1.86], "bond_index_ICOBI": [0.34, 0.34]}}, "height_of_its_lowest_H_over_the_outermost_Se_ang": -1.67, "largest_move_in_the_slab_but_for_H_ang": {"W": 0.2}, "shortest_distance_to_its_periodic_images_ang": 13.2}, "parts_of_the_energy_eV": {"straining_the_slab": 0.39, "joining_the_two_in_those_shapes": -1.32}, "rVV10's_term_within_the_whole_eV": -0.04, "bader_charges_e": {"net_on_the_adsorbate's_atoms": -0.35, "at_its_closest_bonds_before_and_after": {"surface W (which had bonds to 6 Se)": [1.18, 1.28]}}, "shift_of_the_vacuum_level_on_adsorption_eV": 0.0, "moments_muB": {"free_adsorbate": 1.0, "clean_slab": 0.0, "slab_with_the_adsorbate": 1.0, "of_which_on_the_adsorbate_by_hirshfeld": 0.02, "largest_on_an_atom_of_the_slab": {"W": 0.6}}, "vibrations": {"about": "Harmonic and unscaled. The slab is fixed. Modes against the surface are rough, and those under 100 cm⁻¹ aren't listed.", "adsorbed_per_cm": [1278, 1053, 864], "change_of_zero_point_energy_on_adsorption_eV": 0.2}, "other_relaxed_structures": [{"binding": "It is bonded to 1 Se of the surface.", "closest_bonds": ["adsorbate H to surface Se (which had bonds to 3 W), 1.58 Å"], "energy_from_the_same_zero_eV": -0.37}], "structure": {"about": "In Å, from the slab's nearest atom, with z along the outward normal.", "cell_ang": [[13.2, 0.0, 0.0], [-6.6, 11.431, 0.0], [0.0, 0.0, 20.0]], "adsorbate": ["H -1.63 0.89 0.00"], "nearest_atoms_of_the_slab": ["W 0.00 0.00 0.00", "W -3.26 0.00 0.00", "W -1.63 3.14 0.00", "Se -1.63 -0.97 1.70", "Se -1.63 -0.97 -1.70", "Se -3.25 1.98 1.65", "Se -3.25 1.98 -1.65", "Se -0.01 1.98 1.65", "Se 0.00 1.98 -1.65", "W -1.63 -2.84 0.00", "W -4.92 2.94 0.00", "W 1.67 2.94 0.00"]}}, "orbital_levels_from_the_vacuum_eV": {"about": "A thin slab's edges differ from a thick crystal's, and may be those of either face. An empty level within 1.2 eV of the vacuum is left out.", "r²SCAN+rVV10": {"clean_slab_over_the_whole_zone": {"highest_filled": -5.35, "lowest_empty": -3.65}, "free_adsorbate": {"highest_filled": -7.98}, "clean_slab_on_the_mesh": {"highest_filled": -5.4, "lowest_empty": -3.58}, "with_the_adsorbate_on_the_mesh": {"highest_filled": -4.25, "lowest_empty": -3.67, "shares_of_those_on_the_adsorbate": [0.07, 0.04]}}, "HSE06": {"clean_slab_over_the_whole_zone": {"highest_filled": -5.48, "lowest_empty": -3.44}, "free_adsorbate": {"highest_filled": -8.71}, "clean_slab_on_the_mesh": {"highest_filled": -5.54, "lowest_empty": -3.36}, "with_the_adsorbate_on_the_mesh": {"highest_filled": -4.52, "lowest_empty": -3.43, "shares_of_those_on_the_adsorbate": [0.08, 0.03]}}}, "runs_below": "They are those on the slab with its adsorbate, and any that ran out of memory. The references' had like inputs, and are left out with their warnings. The first steps were stopped after six on purpose, which the DFT code can call a failure.", "run_times": ["search for poses with the learned potential PET-MAD-S 1.6.0 and D3 (49 atoms): 105 s on 16 vCPUs (Intel Xeon).", "r²SCAN+rVV10 first steps from several poses in the DFT code (49 atoms): 1,253 s on 8 vCPUs (AMD EPYC).", "r²SCAN+rVV10 relaxation, 2 runs (49 atoms): 325 to 374 s each on 8 vCPUs (AMD EPYC).", "r²SCAN+rVV10 forces at displaced structures, for vibrations, in the DFT code (49 atoms): 800 s on 8 vCPUs (AMD EPYC).", "r²SCAN+rVV10 single point, 2 runs (49 atoms): 415 to 856 s each on 8 vCPUs (AMD EPYC).", "rev-vdW-DF2 and RPBE single points (49 atoms): 514 s on 8 vCPUs (AMD EPYC).", "HSE06 single point (49 atoms): 36 s on one H200.", "ωB97M-V single point (49 atoms): 134 s on one H200."]}